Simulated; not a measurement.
{"reaction": "[In(H₂O)₆]³⁺ + C₇H₅O₂⁻ ⇌ [In(C₇H₅O₂)(H₂O)₅]²⁺ + H₂O", "what": "Binding of C₇H₅O₂⁻, to give In(III) with 1 × benzoate, at a net charge of +2", "ligand": {"name": "benzoate", "as_a_neutral_molecule": "C₇H₆O₂", "SMILES_without_its_movable_protons,_and_with_its_donors_numbered": "[O-:1]C(c1ccccc1)=[O:2]"}, "about": "An equilibrium in water at 25 °C and infinite dilution, of the sort that decides what wet etches, cleans and polishes dissolve and keep in solution. A complex here has one central atom, and is given in its lowest form found, with whatever number of bound waters that has. Ions and ligands are crossed to fill series, so many of these species would really precipitate, polymerise or react further, or form too slowly to be seen, and none of that is considered.", "series": ["Binding of C₇H₅O₂⁻, to give M(III) with 1 × benzoate, at a net charge of +2", "Binding of L, with a charge of −1, to give In(III) with 1 × L, at a net charge of +2", "Binding of C₇H₅O₂⁻, to give In(III) with n × benzoate, at a net charge of +3 − n"], "method": {"solvent": "There are two models of the water, both inside a continuum. The fuller one gives each solute 12 explicit outer waters, beyond any that are bound to its centre. The other has no outer waters. The continuum has no hydrogen bonds, and hydrates small or highly charged ions too weakly, so without outer waters a reaction that neutralises charge is often too favourable by many powers of ten.", "structures": "The learned potential OrbMol-v2, with a cheap continuum and corrections from DFT, searched the number of bound waters, the donors, the protons' places, the shape and the conformation. The lowest forms were then relaxed in B3LYP-D4 by PySCF, in C-PCM water with SMD's radii, with def2-SVP on H to F, def2-TZVP on heavier atoms (less the main groups' f functions), and diffuse functions on N, chalcogens and halogens. They were ranked by their free energy in ωB97M-V, the main method, less 8 kJ/mol for each bound water, which is our estimate of its gain from outer waters. The lowest was given outer waters, as were any close second and any likely form with one or two more bound waters, which may last only among outer ones. The lowest of those was then taken, by that method and the potential's vibrations, or by DFT's own where those were in doubt. It's used in every method. The model with no outer waters uses the form from which that cluster was begun, which needn't be its own lowest. Except under its clusters, a species is described below as it is with no outer waters.", "outer_waters": "The learned potential searched about 250 arrangements of the outer waters on that form, and B3LYP-D4 relaxed the whole of the likeliest cluster in which the solute keeps its protons and ligands. Its vibrations are from one-sided differences of DFT's forces, less the potential's estimate of their anharmonic error. A solute X has the chemical potential of X(H₂O)₁₂, less that of (H₂O)₁₂ at a twelfth of the liquid's concentration. One minimum so stands for the liquid's many arrangements. Bound waters may come off as it relaxes, which leaves more than 12 outer ones, and those further ones are subtracted at water's own chemical potential. The solute's conformation isn't searched again among the waters, so it may keep an inner hydrogen bond that they would really open. A free ligand, or an ion with only water's ligands, usually has the mean of two or three independent searches. Any CCSD(T) value with outer waters is ωB97M-V's, plus what CCSD(T) changes in the reaction without them, in which each proton is for this counted as H₃O⁺ less H₂O. There is none if a species has another form among the waters.", "free_energies": "All methods share the terms for nuclear motion: a rigid rotor with B3LYP-D4's unscaled harmonic vibrations, from differences of its forces, with Grimme's free-rotor entropy for modes under about 100 cm⁻¹. Small imaginary wavenumbers, which waters' nearly free turns often give, count as real. The terms include the spin's multiplicity and the symmetry number, which for a complex and its clusters is that of its donors on the nearest ideal polyhedron, halved if it's chiral and its ligand isn't. A linear complex has the whole molecule's, if that is larger. Other forms, conformers and orbital degeneracy aren't counted. Solutes are at 1 mol/L, and water is the pure liquid.", "energies": "Final energies are single points by PySCF, in the def2-TZVPD basis with density fitting, in SMD's continuum of water at 25 °C, with SMD18's radii for Br and I and at least 2 Å for each metal. Elements past Kr have def2's scalar-relativistic core potentials, and there is no other relativity, no spin–orbit coupling and no counterpoise correction. The second continuum is C-PCM, with 1.2 times the van der Waals radii (1.32 Å for H, and at least 2.4 Å for metals) and no surface tensions. The values in a vacuum are on the same structures. There most ions with two or more negative charges don't bind their last electrons, which only the basis holds in.", "water": "With outer waters, a water molecule's chemical potential is the step from (H₂O)₁₂ to (H₂O)₁₃, by the means of about 16 searches of each. Without them, it's that of one molecule in the continuum, at 55.34 mol/L.", "properties": "Charges, spins and Wiberg's bond orders are of ωB97M-V's orbitals in SMD, in intrinsic atomic orbitals that are built on the free atoms' Hartree–Fock orbitals. The frontier levels are that calculation's too, where the lowest empty one is often a diffuse state, and the dipole is about the centre of mass.", "tests": "Of 464 species that were searched again with twice the starts, 13 came out over 14 kJ/mol lower with outer waters, which is 2.5 powers of ten in a constant, and 13 as much higher. The largest fall was 25 kJ/mol. Of 925 searches of outer waters on ions that had several, 1 ended over 25 kJ/mol above their middle one, or the lower of two. Such a stray is left out, but wouldn't be noticed in a complex with a ligand, which nearly always has only one. In 189 reactions with no outer waters, ωB97M-V/def2-QZVPPD was 2.9 kJ/mol from the main method on average (4.2% of their free energies' mean size). In 189 reactions with no outer waters, ωB97M-V by Psi4 was 0.9 kJ/mol from the main method on average (1.3% of their free energies' mean size).", "runs": "The runs below include those on rival forms, whose warnings needn't apply to the forms that are used."}, "results": [{"model": "with 12 outer waters", "equation": "[In(H₂O)₆]³⁺ + C₇H₅O₂⁻ ⇌ [In(C₇H₅O₂)(H₂O)₅]²⁺ + H₂O", "known_error": "Against 553 binding constants that were measured, or follow from measured constants, ωB97M-V's values with 12 outer waters were 2.5 powers of ten off on average (50% of their mean size), with a mean error of +1.8. The other methods' average misses were: PBE0-D3(BJ) 3.3, r²SCAN-D4 2.9, CCSD(T) 2.5 (on 131). Between like-charged cases that differ only in the ion or the ligand, the 2741 changes were off by 67% of their measured mean size, and 92% of the 1754 of a power of ten or more had the right sign. Within one oxidation state, the 2708 changes were off by 67% of their measured mean size, and 92% of the 1736 of a power of ten or more had the right sign. The check of ωB97M-V, whose marks were 2 powers of ten, 50% and 85%, was missed. For the 270 with a ligand that we class, like this one, as binding by one donor, the mean error was +0.3, with a standard deviation of 1.9. For the 51 with this case's charges, the mean error was +0.3, with a standard deviation of 2.1. For the 17 with this ion, the mean error was +0.4, with a standard deviation of 2.4. For the 5 with this ligand, the mean error was +3.1, with a standard deviation of 1.0.", "scatter": "Independent searches of one solute's outer waters scatter by about 6 kJ/mol, which here is a standard deviation of about 1.4 in the value.", "log₁₀ K of binding": {"ωB97M-V": 5.3, "PBE0-D3(BJ)": 4.2, "r²SCAN-D4": 5.3}, "agreement": "The 3 methods agree in sign, and span 1.1, or 21% of ωB97M-V's value. They share the structures and the model of the water, whose errors aren't in that spread."}, {"model": "with no outer waters", "equation": "[In(H₂O)₆]³⁺ + C₇H₅O₂⁻ ⇌ [In(C₇H₅O₂)(H₂O)₅]²⁺ + H₂O", "known_error": "Against 553 binding constants that were measured, or follow from measured constants, ωB97M-V's values with no outer waters were 9.3 powers of ten off on average (185% of their mean size), with a mean error of +9.3. The other methods' average misses were: PBE0-D3(BJ) 10.0, r²SCAN-D4 10.1, LC-ωPBE-D3(BJ) 10.4, CCSD(T) 9.1 (on 188). Between like-charged cases that differ only in the ion or the ligand, the 2741 changes were off by 121% of their measured mean size, and 93% of the 1754 of a power of ten or more had the right sign. Within one oxidation state, the 2708 changes were off by 120% of their measured mean size, and 93% of the 1736 of a power of ten or more had the right sign. The check of ωB97M-V, whose marks were 2 powers of ten, 50% and 85%, was missed. For the 270 with a ligand that we class, like this one, as binding by one donor, the mean error was +6.9, with a standard deviation of 5.1. For the 51 with this case's charges, the mean error was +10.5, with a standard deviation of 5.4. For the 17 with this ion, the mean error was +11.2, with a standard deviation of 5.1. For the 5 with this ligand, the mean error was +6.7, with a standard deviation of 2.5.", "log₁₀ K of binding": {"ωB97M-V": 12.0, "PBE0-D3(BJ)": 12.8, "r²SCAN-D4": 13.1, "LC-ωPBE-D3(BJ)": 12.0}, "agreement": "The 4 methods agree in sign, and span 1.1, or 9% of ωB97M-V's value. They share the structures and the model of the water, whose errors aren't in that spread.", "in_another_continuum": {"ωB97M-V in C-PCM": 20.4}}], "free_energy's_parts_kJ_per_mol": {"ωB97M-V energy in a vacuum": -1342.4, "ωB97M-V SMD solvation": 1255.5, "B3LYP-D4 nuclear motion, with spin and symmetry": 18.3, "total with no outer waters": -68.5, "ωB97M-V change to the model with outer waters": 38.2, "total with 12 outer waters": -30.3}, "species": [{"species": "[In(H₂O)₆]³⁺", "spin": "singlet", "coordination_number": 6, "shape": "octahedral", "bonds_to_the_centre": [{"donor": "H₂O", "B3LYP-D4_lengths_Å": [2.191, 2.192, 2.193, 2.193, 2.197, 2.199], "ωB97M-V_bond_orders": [0.33, 0.33, 0.33, 0.33, 0.33, 0.33]}], "ωB97M-V_charges_e": {"In": 1.79, "H₂O, on average": 0.2}, "most_positive_proton": {"on": "O", "ωB97M-V_charge_e": 0.451, "B3LYP-D4_bond_length_Å": 0.974}, "ωB97M-V_levels_eV": {"highest filled": -13.05, "lowest empty": -0.287}, "ωB97M-V_dipole_D": 6.04, "ωB97M-V_SMD_solvation_energy_kJ_per_mol": -1974.4, "B3LYP-D4_zero_point_energy_kJ_per_mol": 389.9, "symmetry_number": 24, "searched": {"relaxations by the learned potential": 264, "constitutions ranked by DFT": 9, "forms that DFT began to relax": 6}, "other_forms": [{"form": "[In(H₂O)₇]³⁺", "spin": "singlet", "shape": "capped trigonal prismatic", "donors": {"H₂O": 7}, "free_energy_above_it_with_no_outer_waters_kJ_per_mol": {"ωB97M-V": 15.3, "PBE0-D3(BJ)": 21.7, "r²SCAN-D4": 11.4, "LC-ωPBE-D3(BJ)": 23.9}}, {"form": "[In(H₂O)₈]³⁺", "spin": "singlet", "shape": "square antiprismatic", "donors": {"H₂O": 8}, "free_energy_above_it_with_no_outer_waters_kJ_per_mol": {"ωB97M-V": 23.5, "PBE0-D3(BJ)": 35.5, "r²SCAN-D4": 18.6, "LC-ωPBE-D3(BJ)": 40.1}}], "forms_compared_with_outer_waters": {"about": "Each is from its own search, and as DFT left it. Their free energies are by ωB97M-V and the learned potential's vibrations, and are unsure by about 10 kJ/mol. ", "forms": [{"form": "[In(H₂O)₆]³⁺", "spin": "singlet", "shape": "octahedral", "donors": {"H₂O": 6}, "free_energy_kJ_per_mol": 0}, {"form": "[In(H₂O)₈]³⁺", "spin": "singlet", "shape": "dodecahedral", "donors": {"H₂O": 8}}]}, "its_clusters_with_outer_waters": [{"hydrogen_bonds_given_to_the_outer_waters": 12, "hydrogen_bonds_taken_from_them": 3, "ωB97M-V_charge_on_them_e": 0.91, "B3LYP-D4_bonds_to_the_centre_Å": {"H₂O": [2.196, 2.199, 2.2, 2.203, 2.204, 2.215]}, "ωB97M-V_chemical_potential_less_that_with_no_outer_waters_kJ_per_mol": -68.6}, {"hydrogen_bonds_given_to_the_outer_waters": 12, "hydrogen_bonds_taken_from_them": 2, "ωB97M-V_charge_on_them_e": 0.98, "B3LYP-D4_bonds_to_the_centre_Å": {"H₂O": [2.168, 2.185, 2.198, 2.198, 2.219, 2.233]}, "ωB97M-V_chemical_potential_less_that_with_no_outer_waters_kJ_per_mol": -74.7}]}, {"species": "C₇H₅O₂⁻", "spin": "singlet", "ωB97M-V_most_negative_donor's_charge_e": -0.78, "ωB97M-V_levels_eV": {"highest filled": -9.283, "lowest empty": 1.095}, "ωB97M-V_dipole_D": 13.44, "ωB97M-V_SMD_solvation_energy_kJ_per_mol": -278.7, "B3LYP-D4_zero_point_energy_kJ_per_mol": 269.1, "symmetry_number": 2, "searched": {"relaxations by the learned potential": 132, "constitutions ranked by DFT": 1, "forms that DFT began to relax": 1}, "its_clusters_with_outer_waters": [{"hydrogen_bonds_given_to_the_outer_waters": 0, "hydrogen_bonds_taken_from_them": 4, "ωB97M-V_charge_on_them_e": -0.29, "ωB97M-V_chemical_potential_less_that_with_no_outer_waters_kJ_per_mol": -3.8}, {"hydrogen_bonds_given_to_the_outer_waters": 0, "hydrogen_bonds_taken_from_them": 4, "ωB97M-V_charge_on_them_e": -0.3, "ωB97M-V_chemical_potential_less_that_with_no_outer_waters_kJ_per_mol": -1.5}, {"hydrogen_bonds_given_to_the_outer_waters": 0, "hydrogen_bonds_taken_from_them": 4, "ωB97M-V_charge_on_them_e": -0.3, "ωB97M-V_chemical_potential_less_that_with_no_outer_waters_kJ_per_mol": -3.3}]}, {"species": "[In(C₇H₅O₂)(H₂O)₅]²⁺", "spin": "singlet", "coordination_number": 6, "shape": "octahedral", "opposite_each_other": ["H₂O and H₂O", "H₂O and H₂O", "H₂O and carboxyl O of C₇H₅O₂"], "bonds_to_the_centre": [{"donor": "carboxyl O of C₇H₅O₂", "B3LYP-D4_lengths_Å": [2.117], "ωB97M-V_bond_orders": [0.42]}, {"donor": "H₂O", "B3LYP-D4_lengths_Å": [2.194, 2.209, 2.216, 2.22, 2.221], "ωB97M-V_bond_orders": [0.34, 0.32, 0.31, 0.31, 0.31]}], "ωB97M-V_charges_e": {"In": 1.71, "C₇H₅O₂": -0.58, "H₂O, on average": 0.17}, "most_positive_proton": {"on": "O", "ωB97M-V_charge_e": 0.448, "B3LYP-D4_bond_length_Å": 0.974}, "ωB97M-V_levels_eV": {"highest filled": -9.6, "lowest empty": -0.053}, "ωB97M-V_dipole_D": 24.36, "ωB97M-V_SMD_solvation_energy_kJ_per_mol": -966.8, "B3LYP-D4_zero_point_energy_kJ_per_mol": 600.2, "symmetry_number": 4, "searched": {"relaxations by the learned potential": 176, "constitutions ranked by DFT": 18, "forms that DFT began to relax": 9}, "other_forms": [{"form": "[In(C₇H₅O₂)(H₂O)₆]²⁺", "spin": "singlet", "shape": "pentagonal bipyramidal", "donors": {"carboxyl O of C₇H₅O₂": 1, "H₂O": 6}, "free_energy_above_it_with_no_outer_waters_kJ_per_mol": {"ωB97M-V": 20.6, "PBE0-D3(BJ)": 26.9, "r²SCAN-D4": 18.9, "LC-ωPBE-D3(BJ)": 29.3}}, {"form": "[In(C₇H₅O₂)(H₂O)₄]²⁺", "spin": "singlet", "shape": "octahedral", "donors": {"carboxyl O of C₇H₅O₂": 2, "H₂O": 4}, "free_energy_above_it_with_no_outer_waters_kJ_per_mol": {"ωB97M-V": 12.0, "PBE0-D3(BJ)": 14.8, "r²SCAN-D4": 15.3, "LC-ωPBE-D3(BJ)": 12.8}}], "B3LYP-D4_harmonic_wavenumbers_cm⁻¹": "21i 6i 27 35 52 58 83 91 97 116 120 123 134 138 148 149 158 182 214 303 309 334 362 379 386 409 447 459 469 482 487 490 510 591 628 649 664 668 688 692 698 704 731 843 845 869 978 1012 1017 1042 1043 1066 1092 1156 1159 1179 1316 1371 1390 1471 1516 1546 1577 1578 1579 1586 1610 1641 1653 2901 3183 3193 3201 3215 3218 3717 3718 3719 3722 3764 3788 3789 3792 3795", "B3LYP-D4_atoms_Å": "In 0.000 0.000 0.000; O 1.361 0.300 1.594; C 1.595 -0.512 2.573; C 2.587 -0.044 3.589; C 3.214 1.207 3.456; C 4.138 1.632 4.412; C 4.442 0.813 5.506; C 3.819 -0.434 5.643; C 2.896 -0.862 4.688; O 1.045 -1.628 2.699; H 2.976 1.843 2.603; H 4.623 2.605 4.305; H 5.165 1.147 6.255; H 4.056 -1.074 6.496; H 2.409 -1.832 4.791; O -0.581 -1.985 0.733; O 1.521 -1.003 -1.270; O 0.683 1.894 -0.909; O -1.458 -0.071 -1.667; O -1.605 1.063 1.106; H -0.031 -2.021 1.585; H 1.810 -0.489 -2.045; H 1.166 2.481 -0.300; H -1.075 -0.321 -2.527; H -2.477 1.056 0.672; H -1.517 -2.062 0.983; H -2.210 -0.674 -1.525; H -1.752 0.739 2.012; H -0.022 2.438 -1.304; H 1.256 -1.876 -1.609", "forms_compared_with_outer_waters": {"about": "Each is from its own search, and as DFT left it. Their free energies are by ωB97M-V and the learned potential's vibrations, and are unsure by about 10 kJ/mol. ", "forms": [{"form": "[In(C₇H₅O₂)(H₂O)₅]²⁺", "spin": "singlet", "shape": "pentagonal bipyramidal", "donors": {"carboxyl O of C₇H₅O₂": 2, "H₂O": 5}, "free_energy_kJ_per_mol": 0}, {"form": "[In(C₇H₅O₂)(H₂O)₅]²⁺", "spin": "singlet", "shape": "octahedral", "donors": {"carboxyl O of C₇H₅O₂": 1, "H₂O": 5}, "free_energy_kJ_per_mol": 13}]}, "its_clusters_with_outer_waters": [{"its_form_in_this_cluster": {"form": "[In(C₇H₅O₂)(H₂O)₅]²⁺", "spin": "singlet", "shape": "pentagonal bipyramidal", "donors": {"carboxyl O of C₇H₅O₂": 2, "H₂O": 5}}, "hydrogen_bonds_given_to_the_outer_waters": 10, "hydrogen_bonds_taken_from_them": 5, "ωB97M-V_charge_on_them_e": 0.63, "B3LYP-D4_bonds_to_the_centre_Å": {"carboxyl O of C₇H₅O₂": [2.325, 2.365], "H₂O": [2.165, 2.172, 2.271, 2.275, 2.296]}, "ωB97M-V_chemical_potential_less_that_with_no_outer_waters_kJ_per_mol": -45.3}], "the_first_cluster's_B3LYP-D4_atoms_Å": "In 0.000 0.000 0.000; O 1.647 1.125 1.196; C 1.821 0.178 2.029; C 2.748 0.334 3.175; C 3.469 1.528 3.343; C 4.337 1.672 4.425; C 4.489 0.626 5.344; C 3.772 -0.565 5.180; C 2.904 -0.714 4.099; O 1.172 -0.897 1.848; H 3.346 2.340 2.624; H 4.897 2.601 4.554; H 5.169 0.741 6.192; H 3.891 -1.380 5.899; H 2.341 -1.639 3.965; O -0.701 -2.153 0.179; O 1.571 -0.704 -1.325; O 0.104 2.046 -1.036; O -1.592 -0.059 -1.624; O -1.417 0.713 1.474; H -0.780 -2.481 1.107; H 1.654 -0.111 -2.128; H 0.504 2.758 -0.474; H -2.147 0.762 -1.629; H -1.961 1.529 1.290; H -1.532 -2.382 -0.313; H -2.190 -0.856 -1.592; H -2.023 0.025 1.879; H -0.792 2.370 -1.305; H 1.400 -1.639 -1.649; O -0.685 -0.367 -4.230; H -1.293 0.058 -4.854; H -1.056 -0.182 -3.335; O -5.288 -3.308 -1.368; H -5.931 -2.582 -1.319; H -5.462 -3.840 -0.574; O -2.823 2.952 1.069; H -3.649 3.020 1.571; H -2.228 3.683 1.397; O -2.699 -2.459 -1.553; H -2.300 -2.829 -2.372; H -3.635 -2.768 -1.493; O -2.532 2.440 -1.543; H -3.007 2.984 -2.189; H -2.810 2.734 -0.639; O -1.049 4.773 1.921; H -0.194 4.466 1.534; H -1.177 5.671 1.578; O 1.538 1.073 -3.309; H 0.811 0.651 -3.819; H 1.071 1.653 -2.672; O -2.899 -1.137 2.658; H -3.488 -1.594 2.037; H -2.175 -1.779 2.842; O -1.096 -3.052 -3.732; H -0.963 -2.142 -4.092; H -1.218 -3.633 -4.498; O -0.611 -2.648 2.875; H -0.340 -3.472 3.307; H 0.186 -2.076 2.823; O 1.231 3.736 0.776; H 1.998 4.287 0.559; H 1.588 2.905 1.165; O 0.959 -3.226 -1.882; H 0.424 -3.194 -1.065; H 0.283 -3.245 -2.600"}], "run_times": ["a search by a learned potential (OrbMol-v2, with a cheap continuum), with single points by B3LYP-D4 in C-PCM water in PySCF, 3 runs (3 to 25 atoms): 18 to 179 s each on 8 vCPUs (AMD EPYC, Intel Xeon).", "relaxation of the likeliest forms by B3LYP-D4 in C-PCM water, in PySCF, 2 runs (19 to 25 atoms): 99 to 591 s each on 8 vCPUs (AMD EPYC, Intel Xeon).", "a search by a learned potential (OrbMol-v2, with a cheap continuum), with single points and forces by B3LYP-D4 in C-PCM water in PySCF, 2 runs (25 to 33 atoms): 411 to 1,145 s each on 8 vCPUs (AMD EPYC).", "relaxation of the likeliest forms by B3LYP-D4 in C-PCM water, in PySCF, 2 runs (3 to 14 atoms): 17 to 75 s each on 4 vCPUs (AMD EPYC).", "vibrations by B3LYP-D4 in C-PCM water, in PySCF, 2 runs (3 to 14 atoms): 5 to 315 s each on 4 vCPUs (AMD EPYC).", "def2-TZVPD single points in PySCF, in four functionals in SMD water, and in ωB97M-V also in C-PCM and a vacuum, 6 runs (3 to 25 atoms): 11 to 590 s each on 4 vCPUs (AMD EPYC, Intel Xeon).", "vibrations by B3LYP-D4 in C-PCM water, in PySCF, 5 runs (19 to 30 atoms): 238 to 1,976 s each on 16 vCPUs (AMD EPYC, Intel Xeon).", "a search of outer waters by a learned potential (OrbMol-v2, with a cheap continuum), 9 runs (50 to 69 atoms): 675 to 1,673 s each on 32 vCPUs (AMD EPYC, Intel Xeon).", "relaxation with outer waters by B3LYP-D4 in C-PCM water, in PySCF, 7 runs (50 to 61 atoms): 441 to 1,228 s each on 16 vCPUs (AMD EPYC, Intel Xeon).", "def2-TZVPD single points in PySCF, in three functionals in SMD water, 5 runs (50 to 55 atoms): 773 to 1,727 s each on 16 vCPUs (AMD EPYC).", "def2-TZVPD single points in PySCF, in three functionals in SMD water, 3 runs (61 to 66 atoms): 846 to 1,342 s each on 32 vCPUs (AMD EPYC, Intel Xeon).", "vibrations with outer waters by B3LYP-D4 in C-PCM water, in PySCF, 14 runs (50 to 66 atoms): 1,097 to 3,509 s each on 32 vCPUs (AMD EPYC, Intel Xeon).", "relaxation of the likeliest forms by B3LYP-D4 in C-PCM water, in PySCF (33 atoms): 1,267 s on 16 vCPUs (AMD EPYC).", "def2-TZVPD single points in PySCF, in four functionals in SMD water, and in ωB97M-V also in C-PCM and a vacuum, 4 runs (27 to 33 atoms): 822 to 1,125 s each on 8 vCPUs (AMD EPYC).", "vibrations by B3LYP-D4 in C-PCM water, in PySCF (33 atoms): 1,052 s on 32 vCPUs (Intel Xeon).", "relaxation with outer waters by B3LYP-D4 in C-PCM water, in PySCF, 2 runs (66 to 69 atoms): 709 to 2,034 s each on 32 vCPUs (AMD EPYC).", "def2-TZVPD single points in PySCF, in three functionals in SMD water (69 atoms): 1,011 s on 60 vCPUs (AMD EPYC)."]}